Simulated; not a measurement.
{"formula": "W2O4(PO4)", "space_group": "P2_12_12_1", "property": "vacancy", "of": {"defect": "O vacancy", "site": ["O", "4a", 0.0351, 0.7311, 0.0047], "charge": 0}, "method": {"name": "r²SCAN+U (U = 3 eV on W) supercell, relaxed in a fixed cell", "program": "dft", "known_error": ""}, "notes": ["It is in a ferromagnetic supercell of 88 atoms that repeats every 8.5 Å.", "The crystal is a metal, so the vacancy's electrons weren't started on chosen atoms, where a U might hold them.", "With a U, the energy of elemental O has a shift that is fitted to measured formation enthalpies.", "In the compound the chemical potential of O is at most its element's, and wherever it is lower, the vacancy costs less by as much.", "An element's sites are numbered in the order in which the structure lists them.", "The values leave out spin–orbit coupling.", "The remaining notes are on the crystal's structure and ground state.", "The magnetic orders were compared without spin–orbit coupling, which is strong on W, and can change which is lowest.", "r²SCAN+U can choose the wrong magnetic order, or give one to a crystal that really has none.", "A U can give moments to a compound with one d electron that really has none, as it does the metal SrVO₃, and VO₂, whose ions really pair."], "caution": "Some of these results are doubtful; see the notes after them.", "values": {"formation_energy_with_its_atom_put_in_its_element_eV": 4.42, "the_same_with_no_atom_moved_eV": 5.78, "element_as": "O₂'s fitted energy", "change_of_net_moment_muB": 2.0}, "structure": {"cell": {"a": 5.296, "b": 6.606, "c": 17.438}, "sites": [["W", "4a", 0.2423, 0.0884, 0.4556], ["W", "4a", 0.2442, 0.7467, 0.6274], ["P", "4a", 0.2333, 0.4497, 0.312], ["O", "4a", 0.0233, 0.5617, 0.5874], ["O", "4a", 0.0235, 0.0529, 0.1789], ["O", "4a", 0.018, 0.9011, 0.4025], ["O", "4a", 0.0351, 0.7311, 0.0047], ["O", "4a", 0.052, 0.408, 0.8341], ["O", "4a", 0.2332, 0.6093, 0.7281], ["O", "4a", 0.2424, 0.2589, 0.3615], ["O", "4a", 0.2458, 0.9088, 0.5412]], "relaxed_in": "r²SCAN+U (U = 3 eV on W)", "starting_structure": "a measured one from the Crystallography Open Database"}, "ground_state": {"method": "r²SCAN+U", "program": "dft", "energy_above_hull_meV_per_atom": 0, "magnetic_order": "ferromagnetic", "kind_of_order_is_decided_in_this_method": false}, "notes_on_the_results": {"notes": ["Those differ slightly, which adds to the error of any difference between the runs, and can by itself fail a check.", "Of the sites that DFT relaxed, the cheapest is O4.", "Relaxing moves the nearest atoms: 2 W by 0.29 Å outwards. The distances that shorten by 0.4 Å or more, to under 3.6 Å, are 3 O–O from 3.87 to 3.28 Å.", "A learned potential (PET-OMat) gave DFT its first guesses. It also pushed the atoms around this vacancy to look for other minima, and the lowest that it reached in that way led DFT to the form that counts. Such a search can miss a still lower one. Also relaxed: O4 from its first guess, 0.08 eV higher (its largest move is O's 0.56 Å); O4 from the undistorted crystal, 0.20 eV higher (its largest move is O's 0.43 Å); O7, 0.28 eV higher (its largest move is P's 0.43 Å and its shortest new contact is P–W at 2.77 Å); O6 from a pushed guess, 0.38 eV higher; O2, 0.49 eV higher; O5, 0.51 eV higher; O6 from its first guess, 0.55 eV higher; O1 from the undistorted crystal, 0.60 eV higher; O3 from its first guess, 0.62 eV higher; O1 from its first guess, 0.64 eV higher; O3 from the undistorted crystal, 0.69 eV higher; O1 from a pushed guess, 0.70 eV higher; and 3 more. Part of that comparison is only on the relaxation's coarser k-points.", "The remaining notes are on the crystal's structure and ground state.", "The magnetic order is undecided, since the lowest states are too close to rank with confidence.", "The ground state's Fermi level lies about 1.1 eV above a gap of about 1.4 eV, with 4 electrons between them for every 44 atoms.", "The crystal comes out as a metal with its U, which suits insulators: a U favours moments, and an order of charges or orbitals that would open a gap can be missed."]}, "run_times": {"this_property": ["The learned potential PET-OMat, relaxations of a supercell with a vacancy (87 atoms, 8 defect positions): 6.3 min on 16 vCPUs (AMD EPYC).", "r²SCAN+U relaxation in a fixed cell, 19 runs (16 k-points, spin-polarised): from 2.1 min (87 atoms, 9 steps) to 27 min (87 atoms, 36 steps) on 16 vCPUs, summing to 3.0 h.", "r²SCAN+U single point, 10 runs (spin-polarised): from 17 s (44 atoms, 32 k-points) to 3.4 min (87 atoms, 16 k-points) on 16 vCPUs, summing to 18 min.", "r²SCAN+U single point, 2 runs (87 atoms, 144 k-points, spin-polarised): 11 to 14 min each on 32 vCPUs (Intel Xeon).", "r²SCAN+U single point, 2 runs (87 atoms, 16 k-points, spin-polarised): 30 to 36 min each on 32 vCPUs (Intel Xeon).", "r²SCAN+U single point (87 atoms, 16 k-points, spin-polarised): 16 min on 16 vCPUs (Intel Xeon).", "Together these used 108 vCPU-hours.", "Its runs, timed or not, include those on the perfect crystal, but not any shared ones behind its element's energy."]}}